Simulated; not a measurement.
{"property": "core-level binding energies and their shifts (XPS)", "surface": "bare Mo(110)", "species": "What this step leaves on the surface.", "step": "Dissociative adsorption, on bare Mo(110): Cu(acac)₂ dissociates at its bond to acac", "equation": "Cu(acac)₂ → Cu(acac)* + acac*", "notation": "A star marks what is bound to the surface. acac is acetylacetonato.", "molecules": ["Cu(acac)₂, bis(acetylacetonato)copper"], "structure_from": "r²SCAN+rVV10 in our DFT code relaxed it, after a search with a learned potential. In that functional the step's energy is -6.09 eV, where a negative one is downhill. That doesn't show that the step occurs, and the product may have lower forms.", "series": ["Core levels after a step on several surfaces: Cu(acac)₂ dissociates at its bond to acac, changing the surface"], "slab": "The slab was cut from the bulk crystal, with 4 atomic layers. The lowest 2 are held at the bulk's places. Here its cell has 64 Mo, Cu, 10 C, 4 O and 14 H in all, on 1.12 nm², which makes 0.89 of the added species per nm².", "definition": "A binding energy is the energy that takes one electron out of that atom's core shell, with the other electrons relaxed and the nuclei held, as in the main line of an X-ray photoelectron spectrum (XPS). It counts from the Fermi level. For a shift from a gas, the clean face's work function is added. A shift is this line less the other, so that a positive one is a higher binding energy. Its initial-state part is the change in the depth of the shell's Kohn–Sham level without a hole, and its final-state part is the rest, which is negative where the hole is better screened. Satellites, multiplets and vibrations are left out.", "method": "Plane-wave PAW DFT in VASP 6.6.1, in r²SCAN, RPBE and PBEsol, all on that one structure, with a cutoff of 450 eV, real-space projectors, Gaussian smearing of 0.15 eV, a Γ-centred 3×3 mesh, and the Coulomb kernel cut off across the vacuum. The PAW files are Mo_sv, Cu, C, O and H. Each energy is the difference of two self-consistent total energies, with and without the hole (ΔSCF). The hole is spherical and has no spin, and the rest of the core is frozen. The runs have no spin. The electron goes to the Fermi level. Our own classical correction, for a charge and its mirror image with the calculated dipole, takes out the repulsion of the hole's periodic images. Charges are Bader's, from critic2, and count the hole's own. They're only a rough guide to a shift, since a hole makes its atom's basin swell, and the border between two atoms of one element moves easily. So a species' gain of Bader electrons overstates what the hole draws from the slab, most of all where its atom is bonded to the surface. A bond here is a distance within about 0.4 Å of the sum of two covalent radii.", "scale": "The calculation gives only differences, so each functional is made to match one measured line of each element, which no shift depends on: Cu 2p3/2 at 932.7 eV from the Fermi level in copper (as given by the X-Ray Data Booklet); O 1s at 539.9 eV in H2O gas (as given by Ozaki et al., 2016); C 1s at 290.84 eV in CH4 gas (as given by Wang and Chong, 2025); Mo 3d5/2 at 227.9 eV from the Fermi level in molybdenum (as given by the X-Ray Data Booklet).", "known_errors": "Our lab check was on faces of metals, clean and with atoms or small molecules. r²SCAN missed 19 measured shifts of the substrate's own top atoms by 0.07 eV on average, or 20% of their mean size (RPBE by 0.06 eV and PBEsol by 0.06 eV), and by 0.1 at most, and had the right sign in 15 of the 15 of 0.2 eV or more. It missed 34 binding energies by 0.20 eV on average, or 0.05% (RPBE by 0.26 eV and PBEsol by 0.27 eV), and by 0.7 at most. In a change of those from one species or surface to another it missed by 0.29 eV, or 23% of the changes' mean size. That met our own marks. It had no case like this one, with such a species on this sort of substrate, so these values' errors may be larger. A transition metal's own line in a compound is less sure: r²SCAN missed 6 measured shifts of Ti, Cr, Fe and Co between gases by 0.45 eV on average, or 18% (HSE06 by 0.30 eV). The scale of Cu is set in a metallic crystal, and carries over to other materials less well. On such scales r²SCAN's binding energies of gases were off from measurements by -0.1 to +0.1 eV for Sn, -1.2 to -0.3 eV for Ti, -1.1 to -0.3 eV for Cr, +0.3 to +0.4 eV for Fe and +0.2 to +0.9 eV for Co (at most 0.3%), and no other element was tested. A distance between such a line and another element's has that error too, and shifts between like compounds should be surer. On the molecules by which we chose the PAW files, r²SCAN's shifts differed on average from those of all-electron PySCF, whose whole core relaxes, by 0.09 eV for Cu (16%; 3 molecules; 0.10 eV in the final-state part alone), 0.03 eV for O (2%; 8 molecules; 0.05 eV in the final-state part alone), 0.05 eV for C (1%; 10 molecules; 0.03 eV in the final-state part alone) and 0.17 eV for Mo (3%; 4 molecules; 0.04 eV in the final-state part alone). In tests on Al, Cu or Ru, a line moved by 0.02 eV on average and 0.07 at most with the holes twice as far apart, at the same coverage (6 holes, in PBEsol); by 0.01 eV on average and 0.02 at most with a finer k-mesh (6 holes, in PBEsol); by 0.04 eV on average and 0.14 at most with a cutoff of 600 eV and exact projectors (6 holes, in r²SCAN). At the top of a tall species the holes' distance moved one by 0.11 eV. No thicker slab of a metal was tested. No shift of a surface species from a free molecule was checked against measurements, and such a one also has the error of the face's vacuum level. The lines are for this coverage, and include the field of the species in the other cells. In three PBEsol tests outside metals, a quarter of the coverage moved a line by 0.14 to 0.37 eV, or 14 to 27% of the species' change to the vacuum level. A line also depends on its structure: bonds 0.02 Å shorter moved one molecule's Hf 4f by 0.22 eV.", "not_calculated": "The lines of 6 further sorts of atom in or beside the species.", "substrate": {"about": "Its own lines are of a hole in a supercell of 64 atoms of the bulk crystal, at the slab's calculated lattice. The scales' crystals have lattices of their own, so even a pure metal's line can differ a little from the one that sets its scale.", "binding_energy_eV": {"Mo 3d5/2": {"r²SCAN": 227.9, "RPBE": 227.9, "PBEsol": 227.9}}, "clean_face's_work_function_eV": {"r²SCAN": 4.63, "RPBE": 4.45, "PBEsol": 4.74}, "work_function_with_the_species_in_r²SCAN_eV": 3.22}, "lines": [{"line": "Cu 2p3/2", "atom": "Cu1", "which_is": "Cu in C10H14CuO4, bonded to O and C, and to 3 Mo of the surface", "atoms_like_it_with_itself": 1, "bond_lengths_ang": {"O": [2.07], "C": [2.09], "surface Mo": [2.59, 2.61, 2.7]}, "height_over_the_clean_face's_outermost_heavy_atom_ang": 2.0, "binding_energy_eV": {"r²SCAN": 932.72, "RPBE": 932.69, "PBEsol": 932.71}, "shifts": [{"from": "free Cu(hfac)(vtms)'s Cu bonded to 2 O and 2 C", "eV": {"r²SCAN": -2.33, "RPBE": -2.42, "PBEsol": -2.26}, "initial-state_part_in_r²SCAN_eV": 0.16, "final-state_part_in_r²SCAN_eV": -2.49}], "in_r²SCAN": {"bader_charge_without_and_with_the_hole_e": [0.31, 0.74], "species'_gain_of_bader_electrons_with_the_hole": 0.71, "correction_for_the_hole's_images_already_included_eV": 0.0}}, {"line": "O 1s", "atom": "O2", "which_is": "O in C10H14CuO4, bonded to C, and to 2 Mo of the surface", "atoms_like_it_with_itself": 1, "bond_lengths_ang": {"C": [1.45], "surface Mo": [2.1, 2.18]}, "height_over_the_clean_face's_outermost_heavy_atom_ang": 1.7, "binding_energy_eV": {"r²SCAN": 531.07, "RPBE": 531.11, "PBEsol": 531.31}, "shifts": [{"from": "free H2O's O bonded to 2 H", "eV": {"r²SCAN": -4.2, "RPBE": -4.34, "PBEsol": -3.85}, "initial-state_part_in_r²SCAN_eV": 1.35, "final-state_part_in_r²SCAN_eV": -5.55}], "in_r²SCAN": {"bader_charge_without_and_with_the_hole_e": [-1.13, -0.74], "species'_gain_of_bader_electrons_with_the_hole": 0.7, "correction_for_the_hole's_images_already_included_eV": 0.0}}, {"line": "O 1s", "atom": "O3", "which_is": "O in C10H14CuO4, bonded to C, and to 2 Mo of the surface", "atoms_like_it_with_itself": 1, "bond_lengths_ang": {"C": [1.32], "surface Mo": [2.17, 2.22]}, "height_over_the_clean_face's_outermost_heavy_atom_ang": 1.8, "binding_energy_eV": {"r²SCAN": 532.19, "RPBE": 532.14, "PBEsol": 532.34}, "shifts": [{"from": "free H2O's O bonded to 2 H", "eV": {"r²SCAN": -3.07, "RPBE": -3.31, "PBEsol": -2.82}, "initial-state_part_in_r²SCAN_eV": 2.06, "final-state_part_in_r²SCAN_eV": -5.13}], "in_r²SCAN": {"bader_charge_without_and_with_the_hole_e": [-1.26, -0.79], "species'_gain_of_bader_electrons_with_the_hole": 0.65, "correction_for_the_hole's_images_already_included_eV": 0.0}}, {"line": "C 1s", "atom": "C4", "which_is": "C in C10H14CuO4, bonded to O and 2 C, and to 2 Mo of the surface", "atoms_like_it_with_itself": 1, "bond_lengths_ang": {"O": [1.45], "C": [1.52, 1.52], "surface Mo": [2.44, 2.5]}, "height_over_the_clean_face's_outermost_heavy_atom_ang": 2.0, "binding_energy_eV": {"r²SCAN": 285.51, "RPBE": 285.53, "PBEsol": 285.71}, "shifts": [{"from": "free CH4's C bonded to 4 H", "eV": {"r²SCAN": -0.7, "RPBE": -0.86, "PBEsol": -0.39}, "initial-state_part_in_r²SCAN_eV": 3.65, "final-state_part_in_r²SCAN_eV": -4.35}], "in_r²SCAN": {"bader_charge_without_and_with_the_hole_e": [0.18, -0.6], "species'_gain_of_bader_electrons_with_the_hole": 0.8, "correction_for_the_hole's_images_already_included_eV": 0.0}}, {"line": "O 1s", "atom": "O5", "which_is": "O in C10H14CuO4, bonded to C, and to Mo of the surface", "atoms_like_it_with_itself": 1, "bond_lengths_ang": {"C": [1.37], "surface Mo": [2.0]}, "height_over_the_clean_face's_outermost_heavy_atom_ang": 2.1, "binding_energy_eV": {"r²SCAN": 530.81, "RPBE": 530.81, "PBEsol": 530.97}, "shifts": [{"from": "free H2O's O bonded to 2 H", "eV": {"r²SCAN": -4.46, "RPBE": -4.65, "PBEsol": -4.19}, "initial-state_part_in_r²SCAN_eV": 0.94, "final-state_part_in_r²SCAN_eV": -5.4}], "in_r²SCAN": {"bader_charge_without_and_with_the_hole_e": [-1.13, -0.73], "species'_gain_of_bader_electrons_with_the_hole": 0.78, "correction_for_the_hole's_images_already_included_eV": 0.0}}, {"line": "O 1s", "atom": "O6", "which_is": "O in C10H14CuO4, bonded to C and Cu, and to Mo of the surface", "atoms_like_it_with_itself": 1, "bond_lengths_ang": {"C": [1.36], "Cu": [2.07], "surface Mo": [2.08]}, "height_over_the_clean_face's_outermost_heavy_atom_ang": 2.1, "binding_energy_eV": {"r²SCAN": 531.32, "RPBE": 531.3, "PBEsol": 531.48}, "shifts": [{"from": "free H2O's O bonded to 2 H", "eV": {"r²SCAN": -3.95, "RPBE": -4.15, "PBEsol": -3.68}, "initial-state_part_in_r²SCAN_eV": 1.34, "final-state_part_in_r²SCAN_eV": -5.29}], "in_r²SCAN": {"bader_charge_without_and_with_the_hole_e": [-1.19, -0.75], "species'_gain_of_bader_electrons_with_the_hole": 0.79, "correction_for_the_hole's_images_already_included_eV": 0.0}}, {"line": "C 1s", "atom": "C7", "which_is": "C in C10H14CuO4, bonded to O and 2 C, and to Mo of the surface", "atoms_like_it_with_itself": 2, "bond_lengths_ang": {"O": [1.37], "C": [1.46, 1.51], "surface Mo": [2.53]}, "height_over_the_clean_face's_outermost_heavy_atom_ang": 2.1, "binding_energy_eV": {"r²SCAN": 285.96, "RPBE": 285.92, "PBEsol": 286.09}, "shifts": [{"from": "free CH4's C bonded to 4 H", "eV": {"r²SCAN": -0.25, "RPBE": -0.47, "PBEsol": -0.01}, "initial-state_part_in_r²SCAN_eV": 4.15, "final-state_part_in_r²SCAN_eV": -4.4}], "in_r²SCAN": {"bader_charge_without_and_with_the_hole_e": [0.41, -0.6], "species'_gain_of_bader_electrons_with_the_hole": 0.86, "correction_for_the_hole's_images_already_included_eV": 0.0}}, {"line": "C 1s", "atom": "C8", "which_is": "C in C10H14CuO4, bonded to H and 2 C, and to Mo of the surface", "atoms_like_it_with_itself": 1, "bond_lengths_ang": {"H": [1.08], "C": [1.42, 1.46], "surface Mo": [2.26]}, "height_over_the_clean_face's_outermost_heavy_atom_ang": 2.3, "binding_energy_eV": {"r²SCAN": 284.17, "RPBE": 284.17, "PBEsol": 284.28}, "shifts": [{"from": "free CH4's C bonded to 4 H", "eV": {"r²SCAN": -2.03, "RPBE": -2.22, "PBEsol": -1.82}, "initial-state_part_in_r²SCAN_eV": 2.09, "final-state_part_in_r²SCAN_eV": -4.12}], "in_r²SCAN": {"bader_charge_without_and_with_the_hole_e": [-0.17, -1.28], "species'_gain_of_bader_electrons_with_the_hole": 0.87, "correction_for_the_hole's_images_already_included_eV": 0.0}}, {"line": "C 1s", "atom": "C9", "which_is": "C in C10H14CuO4, bonded to 3 H and C, and to Mo of the surface", "atoms_like_it_with_itself": 1, "bond_lengths_ang": {"H": [1.09, 1.09, 1.16], "C": [1.51], "surface Mo": [2.57]}, "height_over_the_clean_face's_outermost_heavy_atom_ang": 2.6, "binding_energy_eV": {"r²SCAN": 285.05, "RPBE": 285.03, "PBEsol": 285.04}, "shifts": [{"from": "free CH4's C bonded to 4 H", "eV": {"r²SCAN": -1.16, "RPBE": -1.36, "PBEsol": -1.06}, "initial-state_part_in_r²SCAN_eV": 2.45, "final-state_part_in_r²SCAN_eV": -3.61}], "in_r²SCAN": {"bader_charge_without_and_with_the_hole_e": [-0.11, -1.12], "species'_gain_of_bader_electrons_with_the_hole": 0.73, "correction_for_the_hole's_images_already_included_eV": -0.01}}, {"line": "Mo 3d5/2", "atom": "Mo10", "which_is": "surface Mo bonded to H and 10 Mo, and to 2 C of the species", "atoms_like_it_with_itself": 1, "bond_lengths_ang": {"H": [2.0], "Mo": "2.67 to 3.19", "species C": [2.53, 2.57]}, "height_over_the_clean_face's_outermost_heavy_atom_ang": 0.0, "binding_energy_eV": {"r²SCAN": 227.71, "RPBE": 227.71, "PBEsol": 227.72}, "shifts": [{"from": "the substrate's own line", "eV": {"r²SCAN": -0.18, "RPBE": -0.18, "PBEsol": -0.18}, "initial-state_part_in_r²SCAN_eV": -0.09, "final-state_part_in_r²SCAN_eV": -0.09}], "in_r²SCAN": {"bader_charge_without_and_with_the_hole_e": [0.15, -0.3], "correction_for_the_hole's_images_already_included_eV": 0.0}}, {"line": "Mo 3d5/2", "atom": "Mo11", "which_is": "surface Mo bonded to 10 Mo, and to O, C and Cu of the species", "atoms_like_it_with_itself": 1, "bond_lengths_ang": {"Mo": "2.59 to 3.25", "species O": [2.1], "species C": [2.44], "species Cu": [2.59]}, "height_over_the_clean_face's_outermost_heavy_atom_ang": 0.0, "binding_energy_eV": {"r²SCAN": 227.95, "RPBE": 227.94, "PBEsol": 227.94}, "shifts": [{"from": "the substrate's own line", "eV": {"r²SCAN": 0.06, "RPBE": 0.04, "PBEsol": 0.05}, "initial-state_part_in_r²SCAN_eV": 0.14, "final-state_part_in_r²SCAN_eV": -0.08}], "in_r²SCAN": {"bader_charge_without_and_with_the_hole_e": [0.37, -0.09], "correction_for_the_hole's_images_already_included_eV": 0.0}}, {"line": "Mo 3d5/2", "atom": "Mo12", "which_is": "surface Mo bonded to 10 Mo, and to O and C of the species", "atoms_like_it_with_itself": 1, "bond_lengths_ang": {"Mo": "2.59 to 3.23", "species O": [2.17], "species C": [2.5]}, "height_over_the_clean_face's_outermost_heavy_atom_ang": 0.1, "binding_energy_eV": {"r²SCAN": 227.9, "RPBE": 227.89, "PBEsol": 227.89}, "shifts": [{"from": "the substrate's own line", "eV": {"r²SCAN": 0.0, "RPBE": -0.01, "PBEsol": 0.0}, "initial-state_part_in_r²SCAN_eV": 0.11, "final-state_part_in_r²SCAN_eV": -0.11}], "in_r²SCAN": {"bader_charge_without_and_with_the_hole_e": [0.4, -0.04], "correction_for_the_hole's_images_already_included_eV": 0.0}}, {"line": "Mo 3d5/2", "atom": "Mo13", "which_is": "surface Mo bonded to 10 Mo, and to O and Cu of the species", "atoms_like_it_with_itself": 1, "bond_lengths_ang": {"Mo": "2.69 to 3.25", "species O": [2.08], "species Cu": [2.61]}, "height_over_the_clean_face's_outermost_heavy_atom_ang": 0.1, "binding_energy_eV": {"r²SCAN": 227.97, "RPBE": 227.95, "PBEsol": 227.95}, "shifts": [{"from": "the substrate's own line", "eV": {"r²SCAN": 0.08, "RPBE": 0.05, "PBEsol": 0.06}, "initial-state_part_in_r²SCAN_eV": 0.2, "final-state_part_in_r²SCAN_eV": -0.12}], "in_r²SCAN": {"bader_charge_without_and_with_the_hole_e": [0.36, -0.1], "correction_for_the_hole's_images_already_included_eV": 0.0}}], "agreement_of_the_functionals": {"shifts_whose_sign_they_agree_on": 9, "shifts_whose_sign_they_disagree_on": 0, "other_shifts_within_0.1_eV_of_zero_in_one_or_more": 4, "their_mean_span": "0.29 eV, or 17% of the shifts' mean size"}, "clean_face's_top_atoms'_binding_energies_in_r²SCAN_eV": ["Mo bonded to 10 Mo, 0.0 Å deep: 227.71", "Mo bonded to 14 Mo, 2.1 Å deep: 228.03"], "structure": {"about": "In Å, with z along the outward normal. The atoms with lines are numbered, and the rest of the species and the slab's nearest atoms follow.", "cell_ang": [[10.891, 0.0, 0.0], [-3.63, 10.268, 0.0], [0.0, 0.0, 22.0]], "atoms": ["Cu1 0.00 0.00 0.00", "O2 -2.54 -1.16 -0.30", "O3 0.96 -3.19 -0.21", "C4 -1.69 -2.29 0.01", "O5 -2.08 1.93 0.10", "O6 0.77 1.91 0.14", "C7 -1.93 3.29 0.06", "C8 -0.63 3.90 0.33", "C9 -3.11 4.05 0.60", "Mo10 -3.14 4.20 -1.97", "Mo11 -1.33 -0.95 -2.00", "Mo12 -0.43 -3.38 -1.86", "Mo13 0.60 1.67 -1.92", "C -2.52 -3.34 0.73", "C -0.56 -1.80 0.90", "C 0.69 -2.40 0.82", "C 1.80 -2.21 1.80", "H -1.92 -4.19 1.03", "H -2.99 -2.88 1.61", "H -3.39 -3.74 0.15", "H -0.86 -1.40 1.88", "H 2.68 -1.81 1.28", "H 2.09 -3.17 2.23", "H 1.51 -1.53 2.60", "C 0.63 3.26 0.20", "C 1.84 3.96 0.75", "H -2.81 4.94 1.15", "H -3.92 4.44 -0.14", "H -3.71 3.37 1.22", "H -0.64 4.87 0.81", "H 1.66 5.01 0.95", "H 2.76 3.86 0.11", "H 2.16 3.45 1.66", "Mo -2.19 1.67 -1.89", "Mo 2.32 4.23 -1.98", "Mo -4.00 -0.94 -1.90", "Mo -3.13 -3.57 -2.03", "Mo 2.35 -3.47 -1.92", "Mo -0.38 4.26 -1.89", "Mo -2.21 -2.22 -4.15", "Mo -3.99 2.91 -4.14", "Mo -2.21 5.51 -4.11", "Mo -5.82 4.19 -2.06", "Mo 1.42 2.97 -4.13", "Mo 1.47 -0.88 -2.09", "Mo -0.40 0.39 -4.16", "Mo 3.30 1.63 -2.03", "Mo 0.52 -2.22 -4.13", "Mo -1.29 -4.78 -4.15", "Mo -3.10 0.34 -4.14", "Mo 2.33 0.37 -4.13", "Mo -1.29 2.93 -4.12", "Mo -4.91 1.61 -2.03", "Mo 4.99 -3.44 -2.01"]}, "run_times": ["the ground state of a slab in VASP, in PBEsol and then RPBE and then r²SCAN (93 atoms): 4,882 s on 16 vCPUs (AMD EPYC).", "a core hole of a slab in VASP, in PBEsol and then RPBE and then r²SCAN, 13 runs (93 atoms): 2,801 to 4,159 s each on 16 vCPUs (AMD EPYC, Intel Xeon)."]}